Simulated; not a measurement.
{"formula": "La5Pt6", "space_group": "Cmmm", "property": "relaxed structure and formation energy", "method": {"name": "r²SCAN", "program": "our DFT code", "known_error": "On alloys and other crystals with few anions or none in our tests, it missed measured formation enthalpies by 0.05 eV per atom and volumes by 1.5% on average. Its competing phases and elements may have used any of our builds. Put on one zero, their energies agreed within 0.13 meV per atom in nine of ten, but about one magnetic run in fifty ended in another state."}, "notes": ["A learned potential took the relaxation's first steps, and DFT finished it. No distortion of lower symmetry was looked for, except any that an order of spins or orbitals brings, so the crystal may be unstable against one.", "The values with spin–orbit coupling rest on a further run, with no atom moved. All the others leave it out. In our tests on six compounds, our DFT code and VASP differed by 0.01 eV per atom on average in the coupling's effect on the formation energy.", "The hull is built from a list of measured and predicted phases of these elements, in the same method. Most of those were relaxed by a learned potential and then loosely by DFT, which in a few left the potential's cell as it was.", "In our tests the cohesive energies of 22 transition metals missed by 0.4 eV per atom on average, and a compound carries its elements' errors in proportion.", "The states at the Fermi level are averaged over about 0.1 eV.", "A label such as La1 counts that element's sites, in the structure's order.", "The formation energy is relative to double hcp La and fcc Pt.", "Our list of phases has no other structure of this formula, so none was compared."], "values": {"formation_energy_eV_per_atom": -1.231, "energy_above_hull_meV_per_atom": 14, "cohesive_energy_eV_per_atom": 6.12, "band_gap_eV": 0.0, "states_at_fermi_level_per_eV_per_atom": 0.66, "unenhanced_sommerfeld_coefficient_mJ_per_K2_per_mol_of_atoms": 1.55, "density_g_per_cm3": 11.37, "volume_Å3_per_atom": 24.77, "magnetic_order": "none", "formation_energy_with_spin_orbit_eV_per_atom": -1.187, "band_gap_with_spin_orbit_eV": 0.0, "states_at_fermi_level_with_spin_orbit_per_eV_per_atom": 0.63, "dimensions_of_bonding": 3, "is_polar": false, "nearest_neighbours_Å": {"Pt–Pt": 2.64, "La–Pt": 2.98}, "neighbours": {"La1": "12 Pt (8 at 3.23 and 4 at 3.76 Å) and 2 La at 4.03 Å", "La2": "7 Pt (4 at 2.98, 2 at 3.06 and 1 at 3.19 Å) and 6 La (4 at 3.95 and 2 at 4.03 Å)", "La3": "7 Pt (4 at 3.00, 1 at 3.07 and 2 at 3.33 Å) and 8 La (2 at 3.86, 4 at 3.95 and 2 at 4.03 Å)", "Pt1": "2 Pt at 3.00 Å and 7 La (4 at 3.00, 1 at 3.19 and 2 at 3.33 Å)", "Pt2": "2 Pt at 2.84 Å and 7 La (4 at 2.98, 1 at 3.07 and 2 at 3.76 Å)", "Pt3": "3 Pt (1 at 2.64 and 2 at 2.84 Å) and 6 La (2 at 3.06 and 4 at 3.23 Å)"}, "lowest_mixture_of_other_formulas": [{"formula": "La3Pt4", "space_group": "R-3", "share_of_atoms": 0.636, "formation_energy_eV_per_atom": -1.23, "structure_is_from": "the Materials Project"}, {"formula": "LaPt", "space_group": "Cmcm", "share_of_atoms": 0.364, "formation_energy_eV_per_atom": -1.273, "structure_is_from": "the Materials Project"}], "energy_above_that_mixture_meV_per_atom": 14}, "structure": {"cell": {"a": 4.3, "b": 31.41, "c": 4.034}, "sites": [["La", "2a", 0, 0, 0], ["La", "4i", 0, 0.3847, 0], ["La", "4j", 0, 0.199, 0.5], ["Pt", "4i", 0, 0.2833, 0], ["Pt", "4j", 0, 0.1012, 0.5], ["Pt", "4j", 0, 0.4579, 0.5]], "relaxed_in": "r²SCAN", "before_relaxation": {"source": "a calculated one from the Alexandria database", "space_group": "Cmmm", "cell": {"a": 4.343, "b": 31.376, "c": 4.03}, "sites": [["La", "2a", 0, 0, 0], ["La", "4i", 0, 0.3843, 0], ["La", "4j", 0, 0.1993, 0.5], ["Pt", "4i", 0, 0.2836, 0], ["Pt", "4j", 0, 0.1016, 0.5], ["Pt", "4j", 0, 0.4576, 0.5]]}}, "notes_on_the_results": {"notes": ["The relaxed crystal is itself among the listed phases, one from Alexandria.", "No lower state came from starting with parallel or opposed spins."]}, "run_times": {"relaxation_and_ground_state": ["The learned potential PET-MAD, first guess at the structure, which DFT may not use (11 atoms): 11 s on 4 vCPUs (AMD EPYC).", "Our DFT code, r²SCAN single point, 12 runs (11 atoms): from 11 s (128 k-points, light settings) to 28 s (324 k-points) on 4 vCPUs (AMD EPYC), summing to 4.0 min.", "Our DFT code, r²SCAN single point, 2 runs (22 atoms, spin-polarised, light settings): 25 s (80 k-points) and 48 s (98 k-points) on 16 vCPUs (AMD EPYC).", "Our DFT code, r²SCAN relaxation (11 atoms, 140 k-points, 6 steps): 17 s on 16 vCPUs (AMD EPYC).", "Our DFT code, r²SCAN single point with band energies (11 atoms, 168 k-points, bands at 166 k-points): 18 s on 16 vCPUs (AMD EPYC).", "Our DFT code, r²SCAN single point with density of states (11 atoms, 77 k-points, 616-point k-mesh for the density of states): 16 s on 16 vCPUs (AMD EPYC).", "Our DFT code, r²SCAN+SOC single point with density of states (11 atoms, 77 k-points, 616-point k-mesh for the density of states): 50 s on 16 vCPUs (AMD EPYC).", "Together these used 63 vCPU-minutes."]}}